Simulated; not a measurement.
{"formula": "LiLaSi", "space_group": "P-62m", "property": "band gap", "method": {"name": "HSE06, without phonons or spin–orbit coupling", "program": "dft", "known_error": "In our tests HSE06 closed several narrow gaps, of up to 0.3 eV, and an optical one of 0.75 eV. A zero can also be false where the real crystal has a lower symmetry."}, "caution": "The crystal's structure or ground state is in some doubt; see the notes after the results.", "structure": {"cell": {"a": 7.442, "c": 4.431}, "sites": [["Li", "3f", 0.2306, 0, 0], ["La", "3g", 0.5827, 0, 0.5], ["Si", "1b", 0, 0, 0.5], ["Si", "2c", "1/3", "2/3", 0]], "relaxed_in": "r²SCAN", "starting_structure": "a calculated one from the Open Quantum Materials Database"}, "values": {"band_gap_eV": 0.0}, "ground_state": {"method": "r²SCAN", "program": "dft", "energy_above_hull_meV_per_atom": 0, "band_gap_eV": 0.0, "magnetic_order": "none"}, "notes_on_the_results": {"notes": ["The bands touch, cross or nearly do, so any gap is under 0.05 eV.", "The band edges aren't followed once the gap has closed, so how far the bands overlap or have crossed is unknown.", "The remaining notes are on the crystal's structure and ground state.", "The ground state's bands, in r²SCAN, touch or overlap only slightly, and that functional can close a real gap."]}, "run_times": {"this_property": ["HSE06 single point with band energies (9 atoms, 96 k-points, bands at 4 k-points): 21 s on 16 vCPUs (Intel Xeon)."]}}